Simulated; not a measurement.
{"formula": "InNbF5", "space_group": "Imma", "property": "relaxed structure and formation energy", "method": {"name": "r²SCAN", "program": "dft", "known_error": "On layered and molecular crystals in our tests, it missed measured formation enthalpies by 0.09 eV per atom on average, and without dispersion forces made volumes 4% too large. Its competing phases and elements may have used any of our builds. Put on one zero, their energies agreed within 0.13 meV per atom in nine of ten, but about one magnetic run in fifty ended in another state."}, "notes": ["The hull is built from a list of measured and predicted phases of these elements, in the same method. Most of those were relaxed by a learned potential and then loosely by DFT, which in a few left the potential's cell as it was.", "In our tests the cohesive energies of 22 transition metals missed by 0.4 eV per atom on average, and a compound carries its elements' errors in proportion.", "A label such as F1 counts that element's sites, in the structure's order.", "The formation energy is relative to tetragonal In, bcc Nb and F₂ molecules.", "Our list of phases has no other structure of this formula, so none was compared.", "r²SCAN can choose the wrong magnetic order, or give one to a crystal that really has none."], "caution": "Some of these results are doubtful; see the notes after them.", "structure": {"cell": {"a": 8.022, "b": 8.438, "c": 7.938}, "sites": [["In", "4e", 0, 0.25, 0.7325], ["Nb", "4c", 0.25, 0.25, 0.25], ["F", "4e", 0, 0.25, 0.1859], ["F", "8g", 0.25, 0.0246, 0.25], ["F", "8i", 0.1829, 0.25, 0.4932]], "relaxed_in": "r²SCAN", "before_relaxation": {"source": "a calculated one from the Alexandria database", "space_group": "Imma", "cell": {"a": 8.137, "b": 8.199, "c": 8.424}, "sites": [["In", "4e", 0, 0.25, 0.7274], ["Nb", "4c", 0.25, 0.25, 0.25], ["F", "4e", 0, 0.25, 0.2068], ["F", "8g", 0.25, 0.0079, 0.25], ["F", "8i", 0.2019, 0.25, 0.4813]]}}, "values": {"formation_energy_eV_per_atom": -2.831, "energy_above_hull_meV_per_atom": 73, "cohesive_energy_eV_per_atom": 4.72, "band_gap_eV": 0.79, "gap_is_direct": false, "least_direct_gap_eV": 0.88, "density_g_per_cm3": 3.74, "volume_Å3_per_atom": 19.19, "magnetic_order": "antiferromagnetic", "kind_of_order_is_decided_in_this_method": true, "net_moment_μB_per_formula_unit": 0.0, "dimensions_of_bonding": 1, "is_polar": false, "nearest_neighbours_Å": {"Nb–F": 1.9, "In–F": 2.4}, "neighbours": {"In": "2 F at 2.40 Å (75° apart) [4 more F at 3.07 Å]", "Nb": "6 F (2 at 1.90, 2 at 2.00 and 2 at 2.07 Å) [NbF₆ octahedron]", "F1": "2 Nb at 2.07 Å (152° apart)", "F2": "1 Nb at 1.90 Å", "F3": "1 Nb at 2.00 Å and 1 In at 2.40 Å (Nb–F–In 158°)"}, "lowest_mixture_of_other_formulas": [{"formula": "InNbF6", "space_group": "P2/c", "share_of_atoms": 0.816, "formation_energy_eV_per_atom": -3.028, "structure_is_from": "our own calculations"}, {"formula": "Nb2F5", "space_group": "Im-3m", "share_of_atoms": 0.143, "formation_energy_eV_per_atom": -3.022, "structure_is_from": "the Materials Project"}, {"formula": "In", "share_of_atoms": 0.041}], "energy_above_that_mixture_meV_per_atom": 73}, "notes_on_the_results": {"notes": ["DFT reaches this structure both by itself and after a learned potential has taken the relaxation's first steps. No distortion of lower symmetry was looked for, except any that an order of spins or orbitals brings, so the crystal may be unstable against one.", "Through its 6 F, Nb shares corners with 2 Nb (Nb–F–Nb 152°). That count leaves out In.", "The strongest bonds, judged by their lengths, form chains, and the shortest contact between those is In–F at 3.07 Å.", "Against the structure on which the magnetic orders were first compared, the lowest one's relaxation strains the crystal by up to 3.4% and shifts atoms by up to 0.10 Å.", "The band gap is indirect, from the zone-boundary point k = (0.5, 0, 0.5) to Γ. The least direct gap lies at the zone-boundary point k = (0, 0.5, 0.5). Here k is in the reciprocal axes of the conventional cell.", "Without a U, the gap in r²SCAN of a compound with moments on an open d shell can be several times too narrow."]}, "run_times": {"relaxation_and_ground_state": ["The learned potential PET-MAD, first guess at the structure, which DFT may not use (14 atoms): 16 s on 4 vCPUs (AMD EPYC).", "r²SCAN single point, 7 runs (14 atoms): from 7 s (45 k-points, light settings) to 12 s (4×4×4 k-mesh, spin-polarised, light settings) on 4 vCPUs (AMD EPYC), summing to 73 s.", "r²SCAN single point, 7 runs (spin-polarised): from 7 s to 15 s (both of those: 28 atoms, 32 k-points, light settings) on 16 vCPUs, summing to 69 s.", "r²SCAN relaxation, 8 runs (spin-polarised): from 8 s (14 atoms, 32 k-points, 6 steps) to 1.9 min (28 atoms, 48 k-points, 16 steps) on 16 vCPUs, summing to 4.6 min.", "r²SCAN single point with band energies, 2 runs (14 atoms, 192 k-points, spin-polarised): 22 s (bands at 66 k-points) and 25 s (bands at 173 k-points) on 16 vCPUs (AMD EPYC).", "Together these used 1.8 vCPU-hours."]}}